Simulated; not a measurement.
{"formula": "TaSe3", "space_group": "P2_1/m", "property": "surface energy and work function", "of": {"face": "(1 0 0)", "termination": "half a plane of Se, with half a plane of Se at 1.46 Å and Ta at 1.90 Å beneath it as cut"}, "method": {"name": "r²SCAN+rVV10 on a slab", "program": "dft", "known_error": "In our r²SCAN tests, work functions were 0.2 eV too low on average and up to 0.7 (37 faces of 16 crystals), and five elements' mean surface energies within 21% of measurement; compounds' are untested."}, "notes": ["The surface stress is rough: in our test on one face of a metal, it went from 0.8 to 1.9 N/m with the mesh and the thickness.", "Layers, chains or molecules can stay where the learned potential left them, with forces under the limit, so the outer atoms' moves are unsure.", "The cut isn't flat, but goes round some atoms.", "The cut breaks 5.4 Ta–Se (2.82 Å) bonds per nm², for the two new faces together.", "The slab is bare and stoichiometric. A learned potential (PET-OMat) chose its cut and starting positions, from which r²SCAN+rVV10 relaxed it. A reconstruction may have been missed, and no other thickness was tried.", "The values leave out spin–orbit coupling."], "caution": "The crystal's structure or ground state is in some doubt; see the notes after the results.", "values": {"surface_energy_J_per_m2": 0.32, "work_function_eV": 5.6, "tensile_surface_stress_averaged_over_directions_N_per_m": 0.4, "outer_atoms_move_out_from_slab_middle_A": {"Se": -0.36}}, "structure": {"cell": {"a": 9.895, "b": 3.51, "c": 10.503, "beta": 106.57}, "sites": [["Ta", "2e", 0.048, 0.25, 0.3288], ["Ta", "2e", 0.3746, 0.25, 0.8072], ["Se", "2e", 0.119, 0.25, 0.601], ["Se", "2e", 0.4253, 0.25, 0.0852], ["Se", "2e", 0.5795, 0.25, 0.3632], ["Se", "2e", 0.7425, 0.25, 0.6132], ["Se", "2e", 0.798, 0.25, 0.1319], ["Se", "2e", 0.9218, 0.25, 0.8447]], "relaxed_in": "r²SCAN+rVV10", "starting_structure": "a calculated one from the Materials Project", "slab": {"atoms": 32, "thickness_A": 19.0, "surface_cell": {"a": 3.51, "b": 10.5, "gamma": 90.0}}}, "ground_state": {"method": "r²SCAN+rVV10", "program": "dft", "energy_above_hull_meV_per_atom": 0, "magnetic_order": "none"}, "notes_on_the_results": {"notes": ["The remaining notes are on the crystal's structure and ground state.", "The ground state's bands, in r²SCAN+rVV10, touch or overlap only slightly, and that functional can close a real gap."]}, "run_times": {"this_property": ["The learned potential PET-OMat, first guess at the structure, which DFT may not use (16 atoms): 13 s on 4 vCPUs (AMD EPYC).", "The learned potential PET-OMat, screening and relaxations of candidate slabs, 3 runs (at most 112 atoms): from 49 s (1 face) to 4.3 min (14 faces) on 16 vCPUs (AMD EPYC), summing to 6.2 min.", "r²SCAN+rVV10 relaxation in a fixed cell, 3 runs (32 atoms, cell with vacuum): from 35 s (33 k-points, 4 steps) to 58 s (44 k-points, 7 steps) on 16 vCPUs (AMD EPYC), summing to 2.4 min.", "r²SCAN+rVV10 single point, 6 runs: from 30 s (16 atoms, 672 k-points) to 53 s (32 atoms, 96 k-points, cell with vacuum) on 16 vCPUs (AMD EPYC), summing to 4.0 min.", "Together these used 3.4 vCPU-hours.", "These runs were for 3 cuts of its faces together."]}}